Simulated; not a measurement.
{"series": "Ions by the loss of X from Ta(NEt)X3, in the gas", "what_changes": "the ligand X", "about": "These values are gathered from the members' own records, and the series may have further members that aren't given here. A pair of members is compared in the methods that have both. The methods disagree on it if two put it in opposite orders, each by more than any stated margin, and it's otherwise too close to tell if one is within that margin. Signs are counted likewise. A percentage is null where the mean size is within the margin. Agreement between methods doesn't show that they're right.", "quantities": [{"quantity": "the threshold at 0 K of dissociative attachment, with the electron on what is lost, in eV", "methods_and_checks": ["A threshold is the least energy that an electron has to bring for the parts at rest, with no barrier or resonance calculated, and a negative one means that the step gives out energy. Single points in PySCF, in a triple-zeta basis with diffuse functions (quadruple zeta for CCSD(T)), on ωB97X-D3(BJ) structures, with a shared spin–orbit shift and, unless the value is vertical, zero-point energy. A member may never have been made. Each ion has the lowest form that any start reached. Other isomers weren't searched for, and may lie lower. Thresholds of attachment aren't checked against measurements."], "members": [{"member": "e⁻ + Ta(NEt)H3 → Ta(NEt)H2 + H⁻ (X = H)", "ωB97M-V": 2.66, "PBE0-D3(BJ)": 2.71, "r²SCAN-D4": 2.65, "B2GP-PLYP-D3(BJ)": 2.88, "CCSD(T)": 2.71}, {"member": "e⁻ + Ta(NEt)F3 → Ta(NEt)F2 + F⁻ (X = F)", "ωB97M-V": 3.14, "PBE0-D3(BJ)": 3.14, "r²SCAN-D4": 3.23, "B2GP-PLYP-D3(BJ)": 3.15, "CCSD(T)": 3.13}, {"member": "e⁻ + Ta(NEt)Cl3 → Ta(NEt)Cl2 + Cl⁻ (X = Cl)", "ωB97M-V": 1.29, "PBE0-D3(BJ)": 1.37, "r²SCAN-D4": 1.38, "B2GP-PLYP-D3(BJ)": 1.48, "CCSD(T)": 1.35}, {"member": "e⁻ + Ta(NEt)Br3 → Ta(NEt)Br2 + Br⁻ (X = Br)", "ωB97M-V": 0.89, "PBE0-D3(BJ)": 0.99, "r²SCAN-D4": 0.98, "B2GP-PLYP-D3(BJ)": 1.17, "CCSD(T)": 0.95}, {"member": "e⁻ + Ta(NEt)I3 → Ta(NEt)I2 + I⁻ (X = I)", "ωB97M-V": 0.4, "PBE0-D3(BJ)": 0.56, "r²SCAN-D4": 0.5, "B2GP-PLYP-D3(BJ)": 0.85, "CCSD(T)": 0.49}], "agreement": {"margin": 0.05, "all methods": {"on_each_member's_sign": {"agree": 5, "disagree": 0}, "on_each_pair's_order": {"agree": 10, "disagree": 0}}, "PBE0-D3(BJ) against ωB97M-V": {"on_each_member's_sign": {"agree": 5, "disagree": 0}, "on_each_pair's_order": {"agree": 10, "disagree": 0}, "mean_difference": 0.078, "mean_absolute_difference_as_percent_of_the_mean_size": 4.7, "mean_absolute_difference_in_changes_between_members_as_percent_of_their_mean_size": 5.1}, "r²SCAN-D4 against ωB97M-V": {"on_each_member's_sign": {"agree": 5, "disagree": 0}, "on_each_pair's_order": {"agree": 10, "disagree": 0}, "mean_difference": 0.072, "mean_absolute_difference_as_percent_of_the_mean_size": 4.5, "mean_absolute_difference_in_changes_between_members_as_percent_of_their_mean_size": 3.0}, "B2GP-PLYP-D3(BJ) against ωB97M-V": {"on_each_member's_sign": {"agree": 5, "disagree": 0}, "on_each_pair's_order": {"agree": 10, "disagree": 0}, "mean_difference": 0.23, "mean_absolute_difference_as_percent_of_the_mean_size": 13.7, "mean_absolute_difference_in_changes_between_members_as_percent_of_their_mean_size": 13.4}, "CCSD(T) against ωB97M-V": {"on_each_member's_sign": {"agree": 5, "disagree": 0}, "on_each_pair's_order": {"agree": 10, "disagree": 0}, "mean_difference": 0.05, "mean_absolute_difference_as_percent_of_the_mean_size": 3.2, "mean_absolute_difference_in_changes_between_members_as_percent_of_their_mean_size": 2.9}}}, {"quantity": "the threshold at 0 K of dissociative ionisation, in eV", "methods_and_checks": ["A threshold is the least energy that an electron has to bring for the parts at rest, with no barrier or resonance calculated, and a negative one means that the step gives out energy. Single points in PySCF, in a triple-zeta basis with diffuse functions (quadruple zeta for CCSD(T)), on ωB97X-D3(BJ) structures, with a shared spin–orbit shift and, unless the value is vertical, zero-point energy. A member may never have been made. Each ion has the lowest form that any start reached. Other isomers weren't searched for, and may lie lower. The check that follows covers only the members that are marked as within it. On 16 measured thresholds of dissociative ionisation (of halomethanes, three hydrides and three carbonyls), ωB97M-V is off by a mean of 0.25 eV (2.1%), which passes the limit of 3% that was set beforehand, as do its trends."], "members": [{"member": "e⁻ + Ta(NEt)H3 → Ta(NEt)H2⁺ + H + 2 e⁻ (X = H)", "ωB97M-V": 10.48, "PBE0-D3(BJ)": 10.31, "r²SCAN-D4": 10.39, "B2GP-PLYP-D3(BJ)": 10.27, "CCSD(T)": 10.4}, {"member": "e⁻ + Ta(NEt)F3 → Ta(NEt)F2⁺ + F + 2 e⁻ (X = F)", "ωB97M-V": 14.45, "PBE0-D3(BJ)": 14.28, "r²SCAN-D4": 14.41, "B2GP-PLYP-D3(BJ)": 14.35, "CCSD(T)": 14.41}, {"member": "e⁻ + Ta(NEt)Cl3 → Ta(NEt)Cl2⁺ + Cl + 2 e⁻ (X = Cl)", "ωB97M-V": 12.68, "PBE0-D3(BJ)": 12.6, "r²SCAN-D4": 12.67, "B2GP-PLYP-D3(BJ)": 12.62, "CCSD(T)": 12.64}, {"member": "e⁻ + Ta(NEt)Br3 → Ta(NEt)Br2⁺ + Br + 2 e⁻ (X = Br)", "ωB97M-V": 11.82, "PBE0-D3(BJ)": 11.82, "r²SCAN-D4": 11.89, "B2GP-PLYP-D3(BJ)": 11.87, "CCSD(T)": 11.84}, {"member": "e⁻ + Ta(NEt)I3 → Ta(NEt)I2⁺ + I + 2 e⁻ (X = I)", "ωB97M-V": 10.87, "PBE0-D3(BJ)": 10.89, "r²SCAN-D4": 10.89, "B2GP-PLYP-D3(BJ)": 10.97, "CCSD(T)": 10.83}], "agreement": {"margin": 0.05, "all methods": {"on_each_member's_sign": {"agree": 5, "disagree": 0}, "on_each_pair's_order": {"agree": 10, "disagree": 0}}, "PBE0-D3(BJ) against ωB97M-V": {"on_each_member's_sign": {"agree": 5, "disagree": 0}, "on_each_pair's_order": {"agree": 10, "disagree": 0}, "mean_difference": -0.08, "mean_absolute_difference_as_percent_of_the_mean_size": 0.7, "mean_absolute_difference_in_changes_between_members_as_percent_of_their_mean_size": 5.6}, "r²SCAN-D4 against ωB97M-V": {"on_each_member's_sign": {"agree": 5, "disagree": 0}, "on_each_pair's_order": {"agree": 10, "disagree": 0}, "mean_difference": -0.01, "mean_absolute_difference_as_percent_of_the_mean_size": 0.4, "mean_absolute_difference_in_changes_between_members_as_percent_of_their_mean_size": 3.9}, "B2GP-PLYP-D3(BJ) against ωB97M-V": {"on_each_member's_sign": {"agree": 5, "disagree": 0}, "on_each_pair's_order": {"agree": 10, "disagree": 0}, "mean_difference": -0.044, "mean_absolute_difference_as_percent_of_the_mean_size": 0.9, "mean_absolute_difference_in_changes_between_members_as_percent_of_their_mean_size": 7.9}, "CCSD(T) against ωB97M-V": {"on_each_member's_sign": {"agree": 5, "disagree": 0}, "on_each_pair's_order": {"agree": 10, "disagree": 0}, "mean_difference": -0.036, "mean_absolute_difference_as_percent_of_the_mean_size": 0.4, "mean_absolute_difference_in_changes_between_members_as_percent_of_their_mean_size": 2.1}}}, {"quantity": "the threshold at 0 K of dissociative attachment, with the electron on what remains, in eV", "methods_and_checks": ["A threshold is the least energy that an electron has to bring for the parts at rest, with no barrier or resonance calculated, and a negative one means that the step gives out energy. Single points in PySCF, in a triple-zeta basis with diffuse functions (quadruple zeta for CCSD(T)), on ωB97X-D3(BJ) structures, with a shared spin–orbit shift and, unless the value is vertical, zero-point energy. A member may never have been made. Each ion has the lowest form that any start reached. Other isomers weren't searched for, and may lie lower. Thresholds of attachment aren't checked against measurements."], "members": [{"member": "e⁻ + Ta(NEt)H3 → Ta(NEt)H2⁻ + H (X = H)", "note": "The methods disagree on the spin of Ta(NEt)H2⁻: the singlet is lower in B2GP-PLYP-D3(BJ), by up to 0.04 eV. The relaxed Ta(NEt)H2⁻ is taken as the triplet in every method.", "ωB97M-V": 2.6, "PBE0-D3(BJ)": 2.5, "r²SCAN-D4": 2.55, "B2GP-PLYP-D3(BJ)": 2.75, "CCSD(T)": 2.65}, {"member": "e⁻ + Ta(NEt)F3 → Ta(NEt)F2⁻ + F (X = F)", "ωB97M-V": 5.07, "PBE0-D3(BJ)": 5.1, "r²SCAN-D4": 5.33, "B2GP-PLYP-D3(BJ)": 5.13, "CCSD(T)": 4.99}, {"member": "e⁻ + Ta(NEt)Cl3 → Ta(NEt)Cl2⁻ + Cl (X = Cl)", "ωB97M-V": 3.4, "PBE0-D3(BJ)": 3.58, "r²SCAN-D4": 3.7, "B2GP-PLYP-D3(BJ)": 3.55, "CCSD(T)": 3.32}, {"member": "e⁻ + Ta(NEt)Br3 → Ta(NEt)Br2⁻ + Br (X = Br)", "note": "The triplet of Ta(NEt)Br2⁻ lies too close to its singlet to be sure of its spin. In ωB97M-V, Ta(NEt)Br2⁻ is a mixture of spins (⟨S²⟩ is 0.22, against 0.00 for a pure singlet), and no energy is corrected for that.", "ωB97M-V": 2.6, "PBE0-D3(BJ)": 2.86, "r²SCAN-D4": 2.92, "B2GP-PLYP-D3(BJ)": 3.03, "CCSD(T)": 2.62}, {"member": "e⁻ + Ta(NEt)I3 → Ta(NEt)I2⁻ + I (X = I)", "note": "The singlet of Ta(NEt)I2⁻ lies too close to its triplet to be sure of its spin.", "ωB97M-V": 1.71, "PBE0-D3(BJ)": 1.96, "r²SCAN-D4": 1.97, "B2GP-PLYP-D3(BJ)": 2.38, "CCSD(T)": 1.91}], "agreement": {"margin": 0.05, "all methods": {"on_each_member's_sign": {"agree": 5, "disagree": 0}, "on_each_pair's_order": {"agree": 9, "disagree": 0, "too_close_to_tell": 1}}, "PBE0-D3(BJ) against ωB97M-V": {"on_each_member's_sign": {"agree": 5, "disagree": 0}, "on_each_pair's_order": {"agree": 9, "disagree": 0, "too_close_to_tell": 1}, "mean_difference": 0.124, "mean_absolute_difference_as_percent_of_the_mean_size": 5.3, "mean_absolute_difference_in_changes_between_members_as_percent_of_their_mean_size": 12.5}, "r²SCAN-D4 against ωB97M-V": {"on_each_member's_sign": {"agree": 5, "disagree": 0}, "on_each_pair's_order": {"agree": 9, "disagree": 0, "too_close_to_tell": 1}, "mean_difference": 0.218, "mean_absolute_difference_as_percent_of_the_mean_size": 7.7, "mean_absolute_difference_in_changes_between_members_as_percent_of_their_mean_size": 10.4}, "B2GP-PLYP-D3(BJ) against ωB97M-V": {"on_each_member's_sign": {"agree": 5, "disagree": 0}, "on_each_pair's_order": {"agree": 9, "disagree": 0, "too_close_to_tell": 1}, "mean_difference": 0.292, "mean_absolute_difference_as_percent_of_the_mean_size": 9.5, "mean_absolute_difference_in_changes_between_members_as_percent_of_their_mean_size": 19.9}, "CCSD(T) against ωB97M-V": {"on_each_member's_sign": {"agree": 5, "disagree": 0}, "on_each_pair's_order": {"agree": 9, "disagree": 0, "too_close_to_tell": 1}, "mean_difference": 0.022, "mean_absolute_difference_as_percent_of_the_mean_size": 2.8, "mean_absolute_difference_in_changes_between_members_as_percent_of_their_mean_size": 9.2}}}]}